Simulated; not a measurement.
{"what": "Modifying a surface, as before an etch: O replaced by 2 Br, on bare MgO(100)", "coverage": "8 exchanges in the cell, which is 5.7 per nm², or 1/2 for each (1×1) cell of the unreconstructed face", "series": "The coverage changes, through 1, 4 and 8 in the cell.", "method": "Plane-wave PAW DFT in our DFT code, with a smooth cutoff centred on 570 eV, a Γ-centred 2×2 mesh, a dipole correction, and Gaussian smearing of 0.02 eV, extrapolated to zero. Slabs and gases were relaxed in r²SCAN+rVV10. RPBE, rev-vdW-DF2 and HSE06 are single points on the r²SCAN+rVV10 structures and lattice, and of those only rev-vdW-DF2 has dispersion. The cell keeps the untreated lattice, so a modified layer can be strained. Energies have no zero-point, thermal or spin–orbit terms, and none is a barrier. Each slab's energy had a search for lower electronic states, spin-polarised ones included (a lighter one in HSE06). Each gas is the lowest of a few shapes, in each functional's own lowest spin, which needn't be the measured ground state.", "starting_surface": "Mg₄₈O₄₈, over 140.8 Å². The slab was cut from the bulk crystal, with 3 planes, of which the lowest is held. Its back is bare and relaxed.", "search": "Basin hopping with short anneals, on the learned potentials PET-MAD-XS and PET-MAD-S (1.6), which have no spin, tried 33,014 structures, with the added atoms on the surface, in its bonds and beneath it. From the lowest, 400 more were tried on another learned potential. The lowest structures at a neighbouring coverage (after a further search) and with other added elements were also tried here, first on a learned potential. The surface's own atoms could move, but none was added or lost beyond the exchange, which fixes only the net composition. A structure didn't count if a molecule had come off, if two like added atoms had bonded, if one lay among the held atoms, or if it stood over 6 Å above the starting top. As that limit had refused lower structures here, a last search of 5,769 more, and then on the other potential, allowed 9 Å. DFT calculated 28 of them and relaxed 21, with PET-MAD-S choosing the optimiser's steps. The lowest in this cell needn't be the real surface's form, nor one that it can reach.", "known_errors": "This surface's values haven't been checked against measurements. On elemental metals, r²SCAN+rVV10 overbound 14 measured adatoms by a mean 12% of their bonds (0.41 eV), and RPBE erred by 5%. Against nine measured enthalpies of reactions among main-group gases, the bare electronic energies were off by a mean 2% (0.16 eV) in r²SCAN+rVV10, 8% in RPBE, 5% in rev-vdW-DF2 and 2% in HSE06. Against four of tungsten's fluorides, which also lack spin–orbit coupling, r²SCAN+rVV10 overbound by a mean 7% (0.9 eV). Removal energies haven't been checked against measurements, and aren't etch rates. They can jump by several eV between coverages, with how well the hole heals. Of about 1,600 whose remaining atoms another calculation also reached, a fifth were over 10% lower with the rest in its lowest known form. RPBE's removal energies can be far below the others'. In one test each on Si, TiN and HfO₂, relaxing the slabs in RPBE at its own volume raised them by 1, 5 and 19% (up to 0.65 eV), which closed under a fifth of that difference. A second search, twice as hard and from another seed, ended over 0.05 eV a cell above or below the first in 3 of 78 plain overlayers, and in 33 of 76 rebuilt layers. Those 33 differed by a median 3% of the mean reaction energy (0.04 eV), and four by over 10%. On the same structures and one k-point, VASP differed from our DFT code by a mean 0.7% in both 173 reaction energies (0.01 eV) and 100 removal energies (0.03 eV). Lower structures can still have been missed. A rebuilt layer's shift of levels depends on the structure that its search ended in, which all the methods share. In 76 such layers a second search moved it by a mean 22% (0.24 eV) in r²SCAN+rVV10, and by up to 2 eV, with a change of sign. It moved 78 plain overlayers' shifts by a mean 4%, and seven of those by 0.05 to 0.5 eV.", "lowest_structure_in_r²SCAN+rVV10": "Back bonds broken in the cell, besides those of the atoms that were exchanged: 5. Added atoms that lie beneath a neighbour: 5. Atoms other than H, N, O, S and halogens that lie over 1.2 Å from the starting places that they best match: 5 Mg (up to 7.7 Å; 4 lifted by over 1.5 Å, and at most 5.4).", "reaction_energies_eV (negative is downhill)": [{"reaction": "O(surface) + 2 HBr(g) → 2 Br(surface) + H₂O(g)", "mean_from_the_starting_surface": {"r²SCAN+rVV10": -1.01, "RPBE": -0.65, "rev-vdW-DF2": -0.84, "HSE06": -0.91}, "methods_on_its_sign": "they agree", "mean_from_4_to_8_in_the_cell": {"r²SCAN+rVV10": -0.95, "RPBE": -0.76, "rev-vdW-DF2": -0.84, "HSE06": -0.92}}, {"reaction": "O(surface) + Br₂(g) → 2 Br(surface) + 1/2 O₂(g)", "mean_from_the_starting_surface": {"r²SCAN+rVV10": 0.43, "RPBE": 0.76, "rev-vdW-DF2": 0.7, "HSE06": 0.62}, "methods_on_its_sign": "they agree"}], "taking_off_an_atom": {"about": "The energy to take one atom of the surface into the gas, alone or with ligands from within 5 Å. PET-MAD-S ranked up to 12 unlike atoms that have enough within that reach, mostly with only their own and the nearest others, and DFT relaxed what the easiest of those left behind. That had no further search, so each value is an upper bound on its reaction's energy in this cell. A lone atom was taken from a modified site. Bonds and moves are net changes, since a like atom can drop into the hole. Only these products were tried.", "from_this_surface": [{"leaves_as": "MgBr₂(g)", "its_unpaired_electrons_in_r²SCAN+rVV10": 0, "energy_eV": {"r²SCAN+rVV10": 2.48, "RPBE": 1.59, "rev-vdW-DF2": 2.22, "HSE06": 2.02}, "methods_on_the_sign": "they agree", "bonds_cut": {"Mg–Br": 5}, "net_bonds_gained_by_the_rest": {"Mg–Br": 2}, "its_ligands": "It had 2 of its 2 ligands already.", "atoms_tried": 4, "largest_move_of_the_rest_Å": 2.39}]}, "the_modified_layer": {"about": "All in r²SCAN+rVV10, as means over each group. For the surface's own atoms, two numbers are the values before and after the modification. Bonds are judged by distance. A back bond joins two of the starting surface's atoms, other than H and terminal groups, and counts as broken once it's 25% longer or another atom has gone into it. ICOHP (more negative for a stronger covalent bond, and not a bond energy) and the bond order ICOBI come from our DFT code's own, still provisional projection, and compare only between bonds of the same elements. Bader's charges are left out where their basins are in doubt. Löwdin's depend on the projection, and show only trends.", "added_atoms": [{"atoms": "7 Br, bonded to 2 Mg", "height_over_those_Å": 1.09, "Bader_charge_e": -0.84, "Löwdin_charge_e": -0.65, "Br–Mg": {"length_Å": 2.548, "range_Å": [2.45, 2.68], "ICOHP_eV": -1.44, "ICOBI": 0.23}}, {"atoms": "4 Br, bonded to 3 Mg", "height_over_those_Å": 1.13, "Bader_charge_e": -0.85, "Löwdin_charge_e": -0.6, "Br–Mg": {"length_Å": 2.614, "range_Å": [2.5, 2.75], "ICOHP_eV": -1.25, "ICOBI": 0.17}}, {"atoms": "4 Br, bonded to 3 Mg, with at least one of those over 0.6 Å above it", "height_over_those_Å": 0.47, "Bader_charge_e": -0.86, "Löwdin_charge_e": -0.65, "Br–Mg": {"length_Å": 2.692, "range_Å": [2.5, 2.93], "ICOHP_eV": -1.08, "ICOBI": 0.16}}, {"atoms": "1 Br, bonded to 2 Mg, with at least one of those over 0.6 Å above it", "height_over_those_Å": -0.3, "Bader_charge_e": -0.87, "Löwdin_charge_e": -0.69, "Br–Mg": {"length_Å": 2.608, "range_Å": [2.53, 2.69], "ICOHP_eV": -1.19, "ICOBI": 0.17}}], "lowest_and_highest_added_atom_over_the_starting_top_Å": [0.55, 6.2], "mean_distance_to_the_nearest_like_added_atom_Å": {"Br": 3.63}, "the_surface's_atoms": [{"atoms": "6 Mg, bonded to 1 Br of the added atoms", "rise_Å": 0.04, "Bader_charge_e": [1.74, 1.74], "change_of_Löwdin_charge_e": 0.0, "back_bonds_an_atom": {"before": 5.7, "kept": 5.0, "lost_in_the_exchange": 0.7}, "kept_back_bonds": {"to": "O", "length_Å": [2.1, 2.096], "ICOHP_eV": [-1.4, -1.39], "ICOBI": [0.151, 0.149]}}, {"atoms": "7 Mg, bonded to 2 Br of the added atoms", "rise_Å": 0.18, "Bader_charge_e": [1.74, 1.72], "change_of_Löwdin_charge_e": -0.06, "back_bonds_an_atom": {"before": 5.0, "kept": 3.0, "lost_in_the_exchange": 2.0}, "kept_back_bonds": {"to": "O", "length_Å": [2.092, 2.046], "ICOHP_eV": [-1.34, -1.38], "ICOBI": [0.156, 0.159]}}, {"atoms": "1 Mg, bonded to 3 Br of the added atoms", "rise_Å": 1.07, "Bader_charge_e": [1.74, 1.72], "change_of_Löwdin_charge_e": -0.06, "back_bonds_an_atom": {"before": 5.0, "kept": 2.0, "broken": 1.0, "lost_in_the_exchange": 2.0}, "kept_back_bonds": {"to": "O", "length_Å": [2.098, 2.02], "ICOHP_eV": [-1.41, -1.37], "ICOBI": [0.17, 0.161]}}, {"atoms": "3 lifted Mg, bonded to 4 Br of the added atoms", "rise_Å": 4.48, "Bader_charge_e": [1.74, 1.7], "change_of_Löwdin_charge_e": -0.09, "back_bonds_an_atom": {"before": 5.0, "kept": 0.0, "broken": 1.0, "lost_in_the_exchange": 4.0}}, {"atoms": "1 lifted Mg, bonded to 5 Br of the added atoms", "rise_Å": 5.36, "Bader_charge_e": [1.74, 1.71], "change_of_Löwdin_charge_e": -0.09, "back_bonds_an_atom": {"before": 5.0, "kept": 0.0, "broken": 1.0, "lost_in_the_exchange": 4.0}}], "broken_back_bonds_in_the_cell": 5}, "levels_eV": {"about": "The edges are the highest filled and lowest empty levels on the mesh, from the vacuum over the top face. The whole slab's are often states of its untreated back, so the upper half's take only levels with a third or more of their weight above about the starting slab's middle, and can jump by 1 eV or more as a level crosses that share. They are a thin slab's, which may be surface states, and aren't the bulk's ionisation energy or electron affinity.", "edges": {"r²SCAN+rVV10": {"before": {"whole_slab": [-5.46, -1.36], "upper_half": [-5.46, -1.36]}, "after": {"whole_slab": [-7.22, -3.59], "upper_half": [-7.22, -2.77]}}, "HSE06": {"before": {"whole_slab": [-6.11, -1.23], "upper_half": [-6.11, -1.23]}, "after": {"whole_slab": [-7.73, -3.56], "upper_half": [-7.73, -2.67]}}}, "rise_of_the_vacuum_level_over_the_held_atoms'_potential": {"r²SCAN+rVV10": 2.31, "RPBE": 2.28, "rev-vdW-DF2": 2.17, "HSE06": 2.43}}, "other_structures": {"others_that_r²SCAN+rVV10_relaxed_to_within_0.01_to_0.2_eV_a_cell": 2, "some_with_other_sites_or_bonds (which needn't be the next lowest)": [{"r²SCAN+rVV10_energy_above_this_one_eV_a_cell": 0.7, "added_atoms": "6 Br bonded to 2 Mg; 3 Br bonded to 3 Mg, with at least one of those over 0.6 Å above it; 3 Br bonded to 4 Mg, with at least one of those over 0.6 Å above it; 2 Br bonded to 2 Mg, with at least one of those over 0.6 Å above it; 2 Br bonded to 3 Mg. Broken bonds of the surface's own: 7."}, {"r²SCAN+rVV10_energy_above_this_one_eV_a_cell": 1.2, "added_atoms": "8 Br bonded to 2 Mg; 3 Br bonded to 4 Mg, with at least one of those over 0.6 Å above it; 2 Br bonded to 3 Mg; 2 Br bonded to 3 Mg, with at least one of those over 0.6 Å above it; 1 Br bonded to 5 Mg, with at least one of those over 0.6 Å above it. Broken bonds of the surface's own: 8."}]}, "structure": {"about": "Relaxed in r²SCAN+rVV10, in Cartesian Å, and without its 32 deepest atoms.", "cell": [[11.866, 0.0, 0.0], [0.0, 11.866, 0.0], [0.0, 0.0, 24.0]], "added": ["Br 1.56 2.19 12.44", "Br 10.69 9.64 12.33", "Br 11.06 5.94 12.22", "Br 2.74 6.32 11.61", "Br 2.45 10.01 11.37", "Br 11.54 0.26 9.20", "Br 0.54 3.84 9.06", "Br 11.76 8.12 9.04", "Br 3.45 1.20 8.90", "Br 8.26 10.29 8.59", "Br 8.11 4.45 8.23", "Br 3.81 7.33 8.11", "Br 4.61 4.08 6.88", "Br 7.08 1.36 6.85", "Br 4.77 10.47 6.83", "Br 7.07 7.49 6.80"], "others": ["Mg 0.74 7.96 11.56", "Mg 1.06 4.47 11.46", "Mg 1.78 0.43 10.65", "Mg 10.35 10.02 9.93", "Mg 2.36 3.02 7.27", "Mg 9.09 2.98 6.41", "Mg 2.73 8.87 6.41", "Mg 9.09 5.91 6.40", "Mg 2.72 0.02 6.39", "Mg 9.12 0.00 6.38", "Mg 9.12 8.87 6.36", "Mg 2.74 5.89 6.34", "O 1.43 1.52 6.30", "Mg 11.86 0.01 6.29", "O 1.42 10.38 6.27", "Mg 11.86 8.87 6.25", "O 10.41 1.49 6.23", "O 10.41 10.37 6.21", "O 1.40 4.44 6.21", "O 10.40 7.39 6.20", "Mg 11.85 5.92 6.19", "Mg 11.82 2.99 6.16", "O 1.39 7.39 6.14", "O 10.43 4.45 6.13", "O 2.99 0.02 4.28", "O 8.83 11.83 4.25", "O 3.00 8.88 4.25", "O 3.02 5.94 4.25", "O 8.82 2.97 4.25", "O 8.83 8.92 4.24", "O 8.82 5.91 4.23", "Mg 1.52 1.53 4.17", "Mg 1.47 10.38 4.16", "Mg 4.51 10.38 4.15", "Mg 4.47 4.40 4.15", "Mg 1.52 4.40 4.15", "Mg 7.31 1.48 4.15", "O 11.86 0.00 4.15", "Mg 7.32 7.40 4.14", "Mg 10.36 1.48 4.14", "Mg 10.37 10.38 4.14", "Mg 10.36 7.40 4.13", "Mg 1.47 7.40 4.12", "Mg 10.36 4.45 4.11", "O 11.84 8.90 4.11", "O 11.84 2.95 4.10", "O 11.85 5.92 4.09", "Mg 4.51 7.40 4.06", "O 5.90 5.91 4.06", "O 2.99 2.95 4.06", "Mg 4.48 1.51 4.06", "Mg 7.31 4.44 4.05", "O 5.92 2.96 4.05", "Mg 7.31 10.38 4.04", "O 5.91 8.89 4.04", "O 5.91 11.86 4.04"]}, "run_times": ["r²SCAN+rVV10 relaxation of the starting surface in our DFT code, with other functionals' single points (96 atoms): 592 s on 16 vCPUs (AMD EPYC).", "r²SCAN+rVV10 relaxations of a gas in our DFT code, with other functionals' single points, 5 runs (2 to 3 atoms): 143 to 800 s each on 8 vCPUs (AMD EPYC).", "relaxations with the treatment undone, on the learned potential PET-MAD-S (1.6): 132 s on 16 vCPUs (AMD EPYC 9755).", "HSE06 single points in our DFT code, from r²SCAN+rVV10's states (96 atoms): 1,001 s on 32 vCPUs (AMD EPYC 9755).", "basin hopping on the learned potentials PET-MAD-XS and PET-MAD-S (1.6), 4 runs (104 atoms): 2,305 to 4,376 s each on 16 vCPUs (AMD EPYC, Intel Xeon).", "random changes to structures, with no calculation, 3 runs: 7 to 10 s each on 4 vCPUs (AMD EPYC, Intel Xeon).", "relaxations with a learned potential, and not DFT, 6 runs (104 atoms): 1 to 34 s each on one shared H100.", "r²SCAN+rVV10 relaxations of a coverage's candidates in our DFT code, with other functionals' single points, 3 runs (104 atoms): 963 to 2,442 s each on 16 vCPUs (AMD EPYC, Intel Xeon, Intel Xeon 6975P-C).", "r²SCAN+rVV10 relaxations of the surfaces that products leave behind, in our DFT code, with other functionals' single points (101 atoms): 1,073 s on 16 vCPUs (AMD EPYC 9755).", "HSE06 single points in our DFT code, from r²SCAN+rVV10's states (104 atoms): 59 s on one H100."]}